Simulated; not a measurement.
{"formula": "NbNiIn", "space_group": "I4mm", "property": "electric field gradients and quadrupole couplings", "method": {"name": "r²SCAN", "program": "our DFT code", "known_error": "In our tests on 74 crystals, 83 quadrupole couplings of various elements lay typically 10% from the measured ones, and within 25% four times in five, though small ones can be far off."}, "notes": ["The gradients are for atoms at rest. Vzz is the tensor's principal value of largest size. A coupling is the size of eQVzz/h, for the isotope's tabulated quadrupole moment Q (Stone, IAEA, INDC(NDS)-0833, 2021).", "Spin–orbit coupling is left out, which can move the gradients at and beside In. In our tests it moved some heavy elements' by next to nothing, and Bi's in Bi₂Se₃ by over half.", "The gradient at Ni is less sure than the known error says. In our repeats of gradients over 0.3 × 10²¹ V/m² that passed our other checks, our DFT code's and VASP's sizes differed by over a quarter at 17 of 48 sites of Ni and 12 of 44 of Ir, against 4% of all others."], "caution": "Some of these results are doubtful; see the notes after them.", "structure": {"cell": {"a": 2.97, "c": 11.041}, "sites": [["Nb", "2a", 0, 0, 0], ["Ni", "2a", 0, 0, 0.3564], ["In", "2a", 0, 0, 0.7003]], "relaxed_in": "r²SCAN", "starting_structure": "a calculated one from the Materials Project"}, "values": {"sites": {"Nb": {"Vzz_1e21_V_per_m2": 6.51, "asymmetry": 0.0, "isotope": "93Nb", "quadrupole_coupling_size_MHz": 50.3, "highest_NQR_line_MHz": 8.39}, "Ni": {"Vzz_1e21_V_per_m2": -1.97, "asymmetry": 0.0, "isotope": "61Ni", "quadrupole_coupling_size_MHz": 7.73, "highest_NQR_line_MHz": 3.87}, "In": {"Vzz_1e21_V_per_m2": -7.79, "asymmetry": 0.0, "Vzz_axis": "along c", "isotope": "115In", "quadrupole_coupling_size_MHz": 145, "highest_NQR_line_MHz": 24.2}}}, "ground_state": {"method": "r²SCAN", "program": "our DFT code", "energy_above_hull_meV_per_atom": 116, "magnetic_order": "none"}, "notes_on_the_results": {"notes": ["By Löwdin's projections, In's p orbital along the axis of Vzz holds 0.92 electrons, and the two across it 0.76 each on average. These counts move charge from anions to cations, so they compare only between sites with like neighbours, and to about 0.03 electron. In our tests an imbalance of under 0.2 electron followed the gradient poorly.", "At Nb and Ni, a coarser mesh of k-points may change the gradient by up to a quarter, or by 0.04 × 10²¹ V/m² where it is small."]}, "run_times": {"this_property": ["Our DFT code, r²SCAN single point with electric field gradients (3 atoms, 21,600 k-points): 35 s on 16 vCPUs (Intel Xeon).", "Our DFT code, r²SCAN single point with electric field gradients (3 atoms, 8,000 k-points): 32 s on 4 vCPUs (Intel Xeon).", "Our DFT code, r²SCAN single point (3 atoms, 4,096 k-points): 23 s on 4 vCPUs (Intel Xeon).", "Together these used 13 vCPU-minutes."]}}